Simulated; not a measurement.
{"formula": "LaIrAuSn2", "space_group": "P4/nmm", "property": "Mössbauer parameters", "of": {"nucleus": "119Sn"}, "method": {"name": "r²SCAN", "program": "dft", "known_error": "In our tests its isomer shifts missed 27 measured ones by 0.12 mm/s on average, and its splittings were typically a quarter off, and too large for tin(II)."}, "notes": ["The parameters are for atoms at rest. Velocities are for the γ ray of 23.87 keV. The splitting has the sign of eQVzz, for the excited level's tabulated quadrupole moment Q of −132 mb (Stone, IAEA, INDC(NDS)-0833, 2021). A site's number counts its element's sites in the structure's order.", "The isomer shift is against CaSnO₃ or SnO₂, from the density at the nucleus by a straight line that is fitted to the measured shifts of 27 sites. How well it ranks similar crystals hasn't been tested.", "Spin–orbit coupling is left out, which can move the gradients at and beside Ir, Au and Sn. In our tests it moved some heavy elements' by next to nothing, and Bi's in Bi₂Se₃ by over half."], "values": {"sites": {"Sn1": {"isomer_shift_mm_per_s": 1.55, "quadrupole_splitting_mm_per_s": 0.38, "Vzz_1e21_V_per_m2": -4.6, "asymmetry": 0, "Vzz_axis": "along c"}, "Sn2": {"isomer_shift_mm_per_s": 1.71, "quadrupole_splitting_mm_per_s": 0.4, "Vzz_1e21_V_per_m2": -4.83, "asymmetry": 0, "Vzz_axis": "along c (towards a neighbouring Ir)"}}, "mean_isomer_shift_mm_per_s": 1.63}, "structure": {"origin_choice": 2, "cell": {"a": 4.638, "c": 10.765}, "sites": [["La", "2c", 0.25, 0.25, 0.2547], ["Ir", "2c", 0.25, 0.25, 0.6216], ["Au", "2a", 0.75, 0.25, 0], ["Sn", "2b", 0.75, 0.25, 0.5], ["Sn", "2c", 0.25, 0.25, 0.8595]], "relaxed_in": "r²SCAN", "starting_structure": "a calculated one from the Open Quantum Materials Database"}, "ground_state": {"method": "r²SCAN", "program": "dft", "energy_above_hull_meV_per_atom": 0, "magnetic_order": "none"}, "notes_on_the_results": {"notes": ["By Löwdin's projections, Sn1's valence shell holds 1.34 s and 2.75 p electrons, of which the p orbital along the axis of Vzz holds 0.99 electrons, and the two across it 0.88 each on average; Sn2's valence shell holds 1.46 s and 3.04 p electrons, of which the p orbital along the axis of Vzz holds 0.98 electrons, and the two across it 1.03 each on average. These counts move charge from anions to cations, so they compare only between sites with like neighbours, and to about 0.03 electron. In our tests an imbalance of under 0.2 electron followed the gradient poorly. In a few test crystals an s electron was worth about +3.6 mm/s of shift, and a p electron −0.4."]}, "run_times": {"this_property": ["r²SCAN single point with electric field gradients (10 atoms, 1,690 k-points): 22 s on 16 vCPUs (AMD EPYC).", "r²SCAN single point with electric field gradients (10 atoms, 784 k-points): 33 s on 4 vCPUs (AMD EPYC).", "r²SCAN single point (10 atoms, 384 k-points): 28 s on 4 vCPUs (AMD EPYC).", "Together these used 9.9 vCPU-minutes."]}}